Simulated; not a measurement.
{"formula": "BiAlO3", "space_group": "P4mm", "property": "piezoelectric response", "method": {"name": "r²SCAN, from the Berry phases and stresses of strained cells, the Born charges and the vibrations at Γ, at 0 K", "program": "dft", "known_error": "In our tests of r²SCAN on three crystals like wurtzite, d₃₃ was 2 to 20% from the measured one, and a soft crystal's coefficients, or those whose electrons' and atoms' parts largely cancel, can be much further off."}, "notes": ["The values leave out spin–orbit coupling.", "The remaining notes are on the crystal's structure and ground state.", "With spin–orbit coupling a gap in r²SCAN is usually too narrow, so it needn't be nearer the real one than the gap without."], "caution": "Some of these results are doubtful; see the notes after them.", "values": {"largest_longitudinal_e_C_per_m2": null, "largest_longitudinal_d_pC_per_N": null, "largest_shear_d_pC_per_N": null, "size_of_hydrostatic_d_pC_per_N": null, "largest_longitudinal_g_mV_m_per_N": null, "largest_thickness_coupling_k2_percent": null, "largest_shear_thickness_coupling_k2_percent": null, "largest_clamped_film_e31f_C_per_m2": null, "largest_harvesting_figure_GPa": null, "e_C_per_m2": null, "d_pC_per_N": null}, "structure": {"cell": {"a": 3.624, "c": 4.497}, "sites": [["Bi", "1a", 0, 0, 0], ["Al", "1b", 0.5, 0.5, 0.4384], ["O", "1b", 0.5, 0.5, 0.8315], ["O", "2c", 0.5, 0, 0.3231]], "relaxed_in": "r²SCAN", "starting_structure": "a calculated one from the Open Quantum Materials Database"}, "ground_state": {"method": "r²SCAN", "program": "dft", "energy_above_hull_meV_per_atom": 54, "magnetic_order": "none"}, "notes_on_the_results": {"notes": ["No reliable coefficients were found. The lowest vibration at Γ has a frequency of 26i cm⁻¹, which is within its error of zero, so the calculation can't tell whether the crystal would distort. That vibration's kinetic energy is 63% O, 24% Bi and 13% Al.", "The remaining notes are on the crystal's structure and ground state.", "Another structure of this formula, one built by analogy with a form of BiGaO₃, in space group Pcca, lies 8 meV per atom below the crystal.", "Without spin–orbit coupling, a wide gap in r²SCAN of an oxide of Bi is typically within about 10% of the measured edge of absorption."]}, "run_times": {"this_property": ["r²SCAN DFPT Γ-point phonons, permittivity and Born charges with their ground state (5 atoms, 256 k-points, further k-points of its own for the field's response): 35 s on 4 vCPUs (Intel Xeon).", "r²SCAN DFPT Γ-point phonons with their ground state (5 atoms, 972 k-points): 25 s on 16 vCPUs (Intel Xeon).", "Together these used 9.0 vCPU-minutes."]}}